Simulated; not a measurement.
{"series": "surface segregation, as the crystal changes (dopant: S; its sublattice: anion sites; face: (0001)-2×2 with metal adatoms; cover: none)", "what_changes": "the crystal", "about": "These values are gathered from the members' own records, and the series may have further members that aren't given here. A pair of members is compared in the methods that have both. The methods disagree on it if two put it in opposite orders, each by more than any stated margin, and it's otherwise too close to tell if one is within that margin. Signs are counted likewise. A percentage is null where the mean size is within the margin. Agreement between methods doesn't show that they're right.", "quantities": [{"quantity": "the segregation energy from a deep layer to the lowest site in the outermost layer of the atoms that it replaces, with any cover left in place, in eV", "methods_and_checks": ["Plane-wave PAW DFT on slabs in the DFT code, with no zero-point terms. The structures were relaxed with r²SCAN+rVV10, and any other method is a single point on those. This sort of step missed our check against measurements. Against 6 measured segregation enthalpies on Si(001) and Ge(001), r²SCAN+rVV10 was off by 0.29 eV on average (53% of their mean size), and too low in 4. On the same structures the error was 0.30 eV (53%) in HSE06-D3(BJ), 0.26 eV (47%) in rev-vdW-DF2, 0.28 eV (51%) in RPBE. Of 9 differences over 0.3 eV between those cases, r²SCAN+rVV10 had the right sign in 8, and was off by 0.39 eV (72%) on average. The references are all one laboratory's, from growth that may not have reached equilibrium, and no compound was checked. RPBE has no dispersion term, so can put a state that dispersion binds, as it does a large adsorbed molecule, far too high. The methods' agreement is therefore also counted without it. "], "members": [{"member": "GaN", "note": "Its own record lists a doubt.", "r²SCAN+rVV10": -1.67, "HSE06-D3(BJ)": -1.79, "rev-vdW-DF2": -1.31, "RPBE": -1.23}, {"member": "InN", "note": "Its own record lists a doubt.", "r²SCAN+rVV10": -1.15, "HSE06-D3(BJ)": -1.21, "rev-vdW-DF2": -1.06, "RPBE": -1.04}], "agreement": {"margin": 0.03, "all methods but RPBE": {"on_each_member's_sign": {"agree": 2, "disagree": 0}, "on_each_pair's_order": {"agree": 1, "disagree": 0}}, "all methods": {"on_each_member's_sign": {"agree": 2, "disagree": 0}, "on_each_pair's_order": {"agree": 1, "disagree": 0}}, "HSE06-D3(BJ) against r²SCAN+rVV10": {"on_each_member's_sign": {"agree": 2, "disagree": 0}, "on_each_pair's_order": {"agree": 1, "disagree": 0}, "mean_difference": -0.09, "mean_absolute_difference_as_percent_of_the_mean_size": 6.4, "mean_absolute_difference_in_changes_between_members_as_percent_of_their_mean_size": 11.5}, "rev-vdW-DF2 against r²SCAN+rVV10": {"on_each_member's_sign": {"agree": 2, "disagree": 0}, "on_each_pair's_order": {"agree": 1, "disagree": 0}, "mean_difference": 0.225, "mean_absolute_difference_as_percent_of_the_mean_size": 16.0, "mean_absolute_difference_in_changes_between_members_as_percent_of_their_mean_size": 51.9}, "RPBE against r²SCAN+rVV10": {"on_each_member's_sign": {"agree": 2, "disagree": 0}, "on_each_pair's_order": {"agree": 1, "disagree": 0}, "mean_difference": 0.275, "mean_absolute_difference_as_percent_of_the_mean_size": 19.5, "mean_absolute_difference_in_changes_between_members_as_percent_of_their_mean_size": 63.5}}}, {"quantity": "the segregation energy from a deep layer to the lowest site in the second outermost layer of the atoms that it replaces, with any cover left in place, in eV", "methods_and_checks": ["Plane-wave PAW DFT on slabs in the DFT code, with no zero-point terms. The structures were relaxed with r²SCAN+rVV10, and any other method is a single point on those. This sort of step missed our check against measurements. Against 6 measured segregation enthalpies on Si(001) and Ge(001), r²SCAN+rVV10 was off by 0.29 eV on average (53% of their mean size), and too low in 4. On the same structures the error was 0.30 eV (53%) in HSE06-D3(BJ), 0.26 eV (47%) in rev-vdW-DF2, 0.28 eV (51%) in RPBE. Of 9 differences over 0.3 eV between those cases, r²SCAN+rVV10 had the right sign in 8, and was off by 0.39 eV (72%) on average. The references are all one laboratory's, from growth that may not have reached equilibrium, and no compound was checked. RPBE has no dispersion term, so can put a state that dispersion binds, as it does a large adsorbed molecule, far too high. The methods' agreement is therefore also counted without it. "], "members": [{"member": "GaN", "note": "Its own record lists a doubt.", "r²SCAN+rVV10": -0.45, "HSE06-D3(BJ)": -0.49, "rev-vdW-DF2": -0.41, "RPBE": -0.39}, {"member": "InN", "note": "Its own record lists a doubt.", "r²SCAN+rVV10": -0.3, "HSE06-D3(BJ)": -0.34, "rev-vdW-DF2": -0.25, "RPBE": -0.23}], "agreement": {"margin": 0.03, "all methods but RPBE": {"on_each_member's_sign": {"agree": 2, "disagree": 0}, "on_each_pair's_order": {"agree": 1, "disagree": 0}}, "all methods": {"on_each_member's_sign": {"agree": 2, "disagree": 0}, "on_each_pair's_order": {"agree": 1, "disagree": 0}}, "HSE06-D3(BJ) against r²SCAN+rVV10": {"on_each_member's_sign": {"agree": 2, "disagree": 0}, "on_each_pair's_order": {"agree": 1, "disagree": 0}, "mean_difference": -0.04, "mean_absolute_difference_as_percent_of_the_mean_size": 10.7, "mean_absolute_difference_in_changes_between_members_as_percent_of_their_mean_size": 0.0}, "rev-vdW-DF2 against r²SCAN+rVV10": {"on_each_member's_sign": {"agree": 2, "disagree": 0}, "on_each_pair's_order": {"agree": 1, "disagree": 0}, "mean_difference": 0.045, "mean_absolute_difference_as_percent_of_the_mean_size": 12.0, "mean_absolute_difference_in_changes_between_members_as_percent_of_their_mean_size": 6.7}, "RPBE against r²SCAN+rVV10": {"on_each_member's_sign": {"agree": 2, "disagree": 0}, "on_each_pair's_order": {"agree": 1, "disagree": 0}, "mean_difference": 0.065, "mean_absolute_difference_as_percent_of_the_mean_size": 17.3, "mean_absolute_difference_in_changes_between_members_as_percent_of_their_mean_size": 6.7}}}]}